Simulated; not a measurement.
{"material": "amorphous ErTaO₄ on monolayer WS₂", "family": "amorphous insulators on monolayer channels", "design": {"channel": "WS2", "host": "Ta", "guest": "Er", "share": 0.5, "nitrogen": 0}, "what": "one periodic stack of amorphous ErTaO₄ and monolayer WS₂, with two interfaces", "formula": "Er18Ta18W12H8O76S24", "method": "A stack is periodic, with one perfect trigonal prismatic sheet of 12 formula units between the two faces of a film of the insulator. The film was melted and quenched alone by the learned potential PET-MAD, with every mass set to 25 u, and four hydrogens on each face, which extra anions balance (two H₂O in an oxide). Restraints kept it within 21 Å, the anions apart, and each hydrogen on an anion near its face. That potential, with D3's dispersion, laid the sheet on the film and set the stack's height. Then r²SCAN+rVV10 relaxed its atoms for up to about eight steps at Γ, and r²SCAN at one other k-point lined up the sheet and the film's middle by the potentials at their atoms. The insulator's edges are medians over 6 cells of the glass alone, which PET-MAD quenched and r²SCAN relaxed. They are from PBE0 with 1/ε∞ of exact exchange, in one snapshot of PET-MAD's zero-point and 300 K vibrations. The sheet is cut from the 2H crystal, as r²SCAN+rVV10 relaxes that. Its edges are the free sheet's in HSE06, each moved as spin–orbit coupling moves r²SCAN's. The code is our DFT code, but for the crystal, the spin–orbit shifts and the glass's ε∞, which are VASP's.", "check_against_measurements": {"summary": "This method failed its check, against 20 barriers for holes by photoemission on MoS₂ and WS₂ of one or more layers. A change of insulator was 1.31 eV off (root mean square), where 0.5 was allowed and predicting no change gives 1.28. The values were 1.0 eV off, and the worst, one each of TiO₂ and ZnO, 2.5 eV. Three changes of channel on silica were 0.95 eV off, against 0.57. Six conduction edges by internal photoemission were from 0.4 eV too low to 1.4 eV too high. These figures are from before hydrogen was tethered to the anions in the melt. The channel's gap, which the barrier for electrons subtracts, is unchecked, as are the density, the permittivity and the bonds.", "properties": {}}, "known_limit": "Where our DFT code holds a lanthanide's 4f shell in the core, it uses pslibrary's PAW files with an added f projector. That projector was set by agreement with VASP, so a repeat in VASP isn't wholly independent.", "caveats": ["The barriers rest on the dipoles of the film's faces, which the potential and the assumed amount of hydrogen set, and the standard errors leave that out. The potential feels no long-range field, and nothing keeps a film unpolarised. So a stack's barriers are for the film's middle, between faces whose own can differ by 2 eV. An insulator that is grown on a sheet may meet it quite differently, and its screening of the sheet's gap isn't included.", "A stack has a gap if r²SCAN gives it over 0.3 eV at its one k-point. The others are averaged in, and the mean is unsound if they are the majority.", "The learned potential treated Er as Y. DFT has Er with its 4f shell in the core, so the edges leave out any 4f levels.", "By our own rule, a cell is partly crystallised if its cations' strongest Bragg peak is over half a perfect crystal's. Glassy ones have 0.15 to 0.4 of it, and some lie between.", "The hybrid's gaps of these glasses can miss those of real films by about 2 eV either way. Silica's is 9.9 eV against a measured 8.9 (Afanas'ev and Stesmans, 2000).", "The quick quench leaves defects in some films, such as molecules of water, or silicon with under four anions."], "this_stack": {"electron_barrier_ev": 1.629, "hole_barrier_ev": 1.98, "r2scan_gap_at_one_k_point_ev": 2.462}, "mean_of_all_stacks": {"electron_barrier_ev": 1.552, "hole_barrier_ev": 2.058, "percent_with_a_gap": 100.0}, "partly_crystallised": false, "strongest_bragg_peak_of_the_cations": 0.383, "closest_pair_across_without_hydrogen": {"atoms": "S–O", "angstrom": 2.86}, "hydrogens_on_no_anion": 0, "oxygens_with_two_or_more_hydrogens": 1, "quench_ps": 14.7, "structure_from_learned_potential": {"lattice_angstrom": [[10.97, 0.0, 0.0], [-5.485, 9.5, 0.0], [0.0, 0.0, 25.187]], "sites_fractional": [["W", 0.1756, 0.6643, 0.0661], ["S", 0.8419, 0.3308, 0.0043], ["S", 0.8434, 0.3321, 0.128], ["W", 0.3426, 0.9974, 0.0657], ["S", 0.009, 0.6641, 0.004], ["S", 0.0091, 0.6662, 0.1279], ["W", 0.1754, 0.1644, 0.0651], ["S", 0.8418, 0.8297, 0.0031], ["S", 0.843, 0.832, 0.1275], ["W", 0.3428, 0.4983, 0.0664], ["S", 0.0089, 0.1648, 0.003], ["S", 0.0067, 0.1615, 0.126], ["W", 0.5086, 0.8302, 0.0662], ["S", 0.176, 0.4976, 0.0041], ["S", 0.175, 0.4967, 0.128], ["W", 0.5096, 0.3315, 0.0662], ["S", 0.1761, 0.9977, 0.0033], ["S", 0.1762, 0.9988, 0.1266], ["W", 0.6754, 0.6646, 0.0659], ["S", 0.3431, 0.3327, 0.0044], ["S", 0.342, 0.3304, 0.1275], ["W", 0.8412, 0.9962, 0.0648], ["S", 0.5083, 0.664, 0.0039], ["S", 0.509, 0.6641, 0.1284], ["W", 0.6764, 0.1642, 0.0666], ["S", 0.3424, 0.8307, 0.0041], ["S", 0.3418, 0.8315, 0.1281], ["W", 0.8421, 0.4982, 0.0662], ["S", 0.5114, 0.1644, 0.0052], ["S", 0.5084, 0.1643, 0.1282], ["W", 0.0086, 0.8312, 0.0653], ["S", 0.6753, 0.4973, 0.004], ["S", 0.6751, 0.4983, 0.1281], ["W", 0.0088, 0.3304, 0.0658], ["S", 0.6741, 0.9978, 0.0039], ["S", 0.6765, 0.9968, 0.1278], ["Ta", 0.4322, 0.8851, 0.3554], ["O", 0.2085, 0.4232, 0.5327], ["O", 0.9295, 0.7544, 0.3169], ["Er", 0.8978, 0.065, 0.6653], ["Ta", 0.6858, 0.8173, 0.5225], ["O", 0.1137, 0.242, 0.4431], ["O", 0.6067, 0.695, 0.7453], ["O", 0.8929, 0.3326, 0.3433], ["O", 0.1039, 0.9825, 0.239], ["O", 0.0648, 0.4621, 0.4193], ["O", 0.1809, 0.0431, 0.3397], ["Ta", 0.4118, 0.254, 0.4843], ["O", 0.7671, 0.1614, 0.2404], ["Er", 0.1337, 0.4874, 0.3233], ["O", 0.3065, 0.1513, 0.6718], ["O", 0.8563, 0.8916, 0.8266], ["Ta", 0.3594, 0.2198, 0.8334], ["Er", 0.2527, 0.385, 0.7319], ["Er", 0.0491, 0.0943, 0.5199], ["O", 0.2367, 0.281, 0.8104], ["O", 0.5749, 0.7048, 0.8556], ["Ta", 0.5037, 0.2792, 0.6474], ["O", 0.6156, 0.035, 0.3605], ["Ta", 0.1221, 0.8177, 0.5805], ["Ta", 0.2456, 0.4615, 0.4499], ["O", 0.0079, 0.3278, 0.8222], ["Er", 0.3949, 0.8626, 0.5043], ["Er", 0.1215, 0.6877, 0.43], ["O", 0.7183, 0.5688, 0.6631], ["O", 0.2825, 0.6401, 0.4715], ["O", 0.1933, 0.7092, 0.3482], ["Ta", 0.9875, 0.4767, 0.7761], ["O", 0.0807, 0.206, 0.6057], ["O", 0.0929, 0.9975, 0.7541], ["O", 0.3145, 0.4908, 0.2763], ["O", 0.8043, 0.2637, 0.473], ["O", 0.4109, 0.9646, 0.7005], ["Ta", 0.9081, 0.7085, 0.6801], ["O", 0.6534, 0.3257, 0.3927], ["O", 0.1938, 0.8275, 0.7641], ["O", 0.6741, 0.3537, 0.5996], ["Er", 0.6557, 0.4665, 0.754], ["O", 0.1465, 0.272, 0.2198], ["Er", 0.8274, 0.11, 0.3244], ["O", 0.8815, 0.8582, 0.666], ["Er", 0.1387, 0.825, 0.2857], ["Er", 0.533, 0.6198, 0.6635], ["O", 0.7962, 0.3359, 0.772], ["O", 0.5783, 0.9674, 0.5621], ["O", 0.7961, 0.0183, 0.7501], ["O", 0.1036, 0.9686, 0.5716], ["O", 0.4592, 0.7739, 0.6639], ["Er", 0.7045, 0.5498, 0.5672], ["O", 0.8346, 0.9887, 0.5456], ["O", 0.4998, 0.4299, 0.3532], ["Ta", 0.4699, 0.5691, 0.3202], ["Er", 0.9961, 0.1125, 0.7967], ["O", 0.6608, 0.7023, 0.3755], ["Ta", 0.8396, 0.371, 0.412], ["O", 0.8808, 0.5579, 0.427], ["O", 0.3865, 0.192, 0.9066], ["O", 0.0806, 0.2141, 0.3272], ["Er", 0.655, 0.534, 0.4227], ["O", 0.4635, 0.4132, 0.6034], ["Er", 0.6404, 0.105, 0.7472], ["Ta", 0.5031, 0.95, 0.6326], ["Ta", 0.2562, 0.3594, 0.5911], ["O", 0.9892, 0.5964, 0.8261], ["O", 0.4136, 0.4411, 0.464], ["O", 0.2835, 0.2264, 0.5383], ["O", 0.3839, 0.1131, 0.7805], ["O", 0.3733, 0.9741, 0.3067], ["O", 0.4503, 0.1048, 0.5008], ["O", 0.2853, 0.4834, 0.649], ["O", 0.4775, 0.1121, 0.6117], ["O", 0.5667, 0.8277, 0.4752], ["Ta", 0.0875, 0.0877, 0.3941], ["Ta", 0.7862, 0.7952, 0.3173], ["O", 0.3527, 0.8892, 0.4213], ["O", 0.0969, 0.61, 0.2548], ["O", 0.9364, 0.6669, 0.5983], ["O", 0.0501, 0.2177, 0.7181], ["O", 0.1264, 0.8379, 0.6662], ["O", 0.3095, 0.5087, 0.3794], ["Er", 0.4474, 0.2041, 0.3444], ["O", 0.6086, 0.3863, 0.499], ["O", 0.3297, 0.1856, 0.4183], ["O", 0.5676, 0.927, 0.8025], ["O", 0.802, 0.9406, 0.2743], ["O", 0.6135, 0.6998, 0.5826], ["Ta", 0.2497, 0.9995, 0.7227], ["O", 0.0595, 0.9748, 0.4523], ["O", 0.996, 0.5724, 0.7081], ["Ta", 0.6689, 0.8329, 0.7978], ["O", 0.1503, 0.7807, 0.5107], ["O", 0.8571, 0.6828, 0.753], ["O", 0.1551, 0.0284, 0.8581], ["O", 0.5286, 0.3845, 0.8261], ["Er", 0.6532, 0.2024, 0.5397], ["O", 0.6892, 0.0661, 0.6615], ["O", 0.5993, 0.2729, 0.7066], ["O", 0.7442, 0.6954, 0.4945], ["O", 0.6345, 0.65, 0.2756], ["O", 0.3029, 0.8282, 0.5972], ["O", 0.4674, 0.7471, 0.3279], ["O", 0.3644, 0.2373, 0.2709], ["O", 0.8949, 0.9758, 0.3725], ["O", 0.1889, 0.5375, 0.7561], ["Er", 0.0178, 0.8137, 0.8132], ["Er", 0.239, 0.7121, 0.7012], ["Ta", 0.173, 0.1556, 0.2701], ["O", 0.4642, 0.4142, 0.7084], ["H", 0.7862, 0.2437, 0.22], ["H", 0.7445, 0.0871, 0.2146], ["H", 0.2152, 0.3707, 0.2285], ["H", 0.0735, 0.5772, 0.2188], ["H", 0.1579, 0.0281, 0.8965], ["H", 0.5649, 0.6138, 0.8615], ["H", 0.4731, 0.2563, 0.9242], ["H", 0.0938, 0.3751, 0.8427]]}, "structure_after_r2scan": {"lattice_angstrom": [[10.97, 0.0, 0.0], [-5.485, 9.5, 0.0], [0.0, 0.0, 25.187]], "sites_fractional": [["W", 0.1686, 0.6268, 0.0642], ["S", 0.8354, 0.293, 0.0023], ["S", 0.836, 0.2945, 0.1265], ["W", 0.3354, 0.9597, 0.064], ["S", 0.0017, 0.6265, 0.0018], ["S", 0.0017, 0.6274, 0.1263], ["W", 0.1682, 0.1265, 0.0646], ["S", 0.8345, 0.7923, 0.0015], ["S", 0.8356, 0.7935, 0.1265], ["W", 0.3351, 0.4605, 0.0655], ["S", 0.0021, 0.1267, 0.0017], ["S", 0.9998, 0.1239, 0.1263], ["W", 0.5016, 0.793, 0.0645], ["S", 0.1691, 0.4597, 0.0024], ["S", 0.1677, 0.4608, 0.127], ["W", 0.5016, 0.2931, 0.0648], ["S", 0.1689, 0.9607, 0.0016], ["S", 0.169, 0.9593, 0.126], ["W", 0.6683, 0.6265, 0.0645], ["S", 0.3347, 0.2951, 0.0033], ["S", 0.335, 0.2926, 0.1274], ["W", 0.8348, 0.9591, 0.0637], ["S", 0.501, 0.6259, 0.0025], ["S", 0.5028, 0.6274, 0.1274], ["W", 0.6689, 0.1263, 0.0648], ["S", 0.3354, 0.7929, 0.0019], ["S", 0.3348, 0.7933, 0.1268], ["W", 0.8349, 0.4603, 0.0642], ["S", 0.5036, 0.1267, 0.0028], ["S", 0.5013, 0.1258, 0.127], ["W", 0.0018, 0.7936, 0.0639], ["S", 0.6676, 0.4593, 0.002], ["S", 0.6685, 0.4602, 0.1269], ["W", 0.0023, 0.2929, 0.0646], ["S", 0.6677, 0.9597, 0.002], ["S", 0.6692, 0.9593, 0.1267], ["Ta", 0.4357, 0.899, 0.3589], ["O", 0.2104, 0.4347, 0.5348], ["O", 0.9287, 0.7638, 0.3209], ["Er", 0.9045, 0.0771, 0.6675], ["Ta", 0.6821, 0.8264, 0.5205], ["O", 0.1143, 0.253, 0.4457], ["O", 0.6125, 0.7036, 0.7423], ["O", 0.8954, 0.3429, 0.3452], ["O", 0.1101, 0.9867, 0.2411], ["O", 0.0641, 0.4722, 0.4212], ["O", 0.1764, 0.0482, 0.3418], ["Ta", 0.4107, 0.2662, 0.4851], ["O", 0.7729, 0.1613, 0.2456], ["Er", 0.1334, 0.5018, 0.3268], ["O", 0.3153, 0.1661, 0.6703], ["O", 0.8626, 0.9025, 0.8239], ["Ta", 0.368, 0.2307, 0.831], ["Er", 0.2545, 0.4013, 0.7328], ["Er", 0.0507, 0.1068, 0.5211], ["O", 0.2462, 0.2928, 0.808], ["O", 0.5819, 0.7224, 0.8522], ["Ta", 0.5152, 0.3008, 0.6489], ["O", 0.6211, 0.0454, 0.3642], ["Ta", 0.1221, 0.8303, 0.5797], ["Ta", 0.2433, 0.4736, 0.4519], ["O", 0.0288, 0.3446, 0.8196], ["Er", 0.3936, 0.8759, 0.5047], ["Er", 0.1206, 0.695, 0.4325], ["O", 0.7152, 0.5839, 0.6618], ["O", 0.2777, 0.6512, 0.4741], ["O", 0.1948, 0.72, 0.3523], ["Ta", 0.9937, 0.4868, 0.773], ["O", 0.078, 0.2136, 0.606], ["O", 0.094, 0.0063, 0.7513], ["O", 0.3082, 0.5008, 0.2794], ["O", 0.7985, 0.2747, 0.4736], ["O", 0.4134, 0.976, 0.699], ["Ta", 0.9092, 0.7196, 0.678], ["O", 0.6499, 0.3363, 0.3927], ["O", 0.1966, 0.8388, 0.7625], ["O", 0.6796, 0.3722, 0.5995], ["Er", 0.6492, 0.499, 0.7527], ["O", 0.1344, 0.2712, 0.2216], ["Er", 0.8315, 0.1213, 0.3298], ["O", 0.8889, 0.8735, 0.6648], ["Er", 0.139, 0.836, 0.292], ["Er", 0.5277, 0.631, 0.6609], ["O", 0.817, 0.3285, 0.7664], ["O", 0.5806, 0.9837, 0.5602], ["O", 0.8072, 0.0305, 0.7492], ["O", 0.1012, 0.9796, 0.5714], ["O", 0.456, 0.7833, 0.6622], ["Er", 0.7025, 0.5635, 0.5672], ["O", 0.835, 0.9992, 0.538], ["O", 0.4972, 0.4408, 0.355], ["Ta", 0.4663, 0.5801, 0.322], ["Er", 0.0079, 0.1244, 0.796], ["O", 0.6595, 0.7124, 0.3785], ["Ta", 0.8361, 0.3814, 0.4125], ["O", 0.8797, 0.5684, 0.4279], ["O", 0.3943, 0.1925, 0.9033], ["O", 0.0793, 0.2213, 0.3303], ["Er", 0.652, 0.5421, 0.4237], ["O", 0.4675, 0.4288, 0.6037], ["Er", 0.6484, 0.1185, 0.7438], ["Ta", 0.5061, 0.9625, 0.6311], ["Ta", 0.2561, 0.3667, 0.5924], ["O", 0.9819, 0.6018, 0.8222], ["O", 0.4124, 0.4511, 0.4652], ["O", 0.284, 0.237, 0.5399], ["O", 0.3865, 0.1228, 0.7777], ["O", 0.3746, 0.9884, 0.3114], ["O", 0.4483, 0.1164, 0.5023], ["O", 0.286, 0.4926, 0.6498], ["O", 0.492, 0.1323, 0.6139], ["O", 0.5553, 0.8302, 0.4754], ["Ta", 0.0875, 0.0978, 0.3968], ["Ta", 0.7864, 0.8056, 0.3209], ["O", 0.3513, 0.9013, 0.4237], ["O", 0.0958, 0.6242, 0.2606], ["O", 0.9342, 0.6794, 0.5968], ["O", 0.0596, 0.2291, 0.7183], ["O", 0.1292, 0.8494, 0.6647], ["O", 0.3097, 0.523, 0.382], ["Er", 0.4435, 0.2171, 0.3461], ["O", 0.6074, 0.3967, 0.5], ["O", 0.3283, 0.1965, 0.4188], ["O", 0.5744, 0.9399, 0.797], ["O", 0.8101, 0.9556, 0.2784], ["O", 0.6182, 0.7164, 0.5831], ["Ta", 0.2527, 0.0119, 0.7202], ["O", 0.061, 0.9868, 0.4553], ["O", 0.9999, 0.5865, 0.7058], ["Ta", 0.6779, 0.8482, 0.7937], ["O", 0.151, 0.7944, 0.5101], ["O", 0.8605, 0.6971, 0.751], ["O", 0.1554, 0.0398, 0.8533], ["O", 0.5383, 0.3938, 0.8241], ["Er", 0.6505, 0.2171, 0.5398], ["O", 0.6928, 0.0721, 0.6618], ["O", 0.6097, 0.3017, 0.7098], ["O", 0.7356, 0.699, 0.4938], ["O", 0.6337, 0.663, 0.2784], ["O", 0.308, 0.8487, 0.5951], ["O", 0.4664, 0.7596, 0.3292], ["O", 0.3581, 0.2481, 0.2741], ["O", 0.8924, 0.9855, 0.377], ["O", 0.1967, 0.5564, 0.7535], ["Er", 0.0215, 0.8225, 0.81], ["Er", 0.2416, 0.728, 0.7002], ["Ta", 0.1669, 0.158, 0.2723], ["O", 0.4616, 0.43, 0.7076], ["H", 0.798, 0.234, 0.2192], ["H", 0.772, 0.083, 0.2273], ["H", 0.2017, 0.3701, 0.2302], ["H", 0.062, 0.5881, 0.2256], ["H", 0.1546, 0.0366, 0.8916], ["H", 0.599, 0.6579, 0.8721], ["H", 0.4852, 0.2524, 0.9191], ["H", 0.1144, 0.3947, 0.84]]}, "definitions": "The barrier for holes is the channel's valence edge less the insulator's, and that for electrons is the insulator's conduction edge less the channel's. By our own rule, the glass's valence edge passes over one filled level for every 20 anions, which in oxides usually puts it 0.2 to 0.7 eV under the highest, and with nitrogen can put it further. Its conduction edge passes over up to as many empty levels that are spread over fewer than ten atoms.", "run_times": ["r²SCAN and HSE06 on the channel in our DFT code, 2 runs (3 to 12 atoms): 22 to 28 s each on 16 vCPUs (AMD EPYC, Intel Xeon).", "melt, quench and vibrations of the glass with PET-MAD, 6 runs (96 atoms): 819 to 1,031 s each on 4 vCPUs (Intel Xeon).", "r²SCAN relaxation of the glass in our DFT code, 6 runs (96 atoms): 144 to 791 s each on 16 vCPUs (AMD EPYC, Intel Xeon).", "levels of the glass in our DFT code, once with HSE06 and twice with dielectric-dependent PBE0, 6 runs (96 atoms): 209 to 1,172 s each on 16 vCPUs (AMD EPYC, Intel Xeon).", "melt and quench of the film with PET-MAD, 16 runs (120 atoms): 681 to 2,093 s each on 4 vCPUs (AMD EPYC, Intel Xeon).", "relaxation of the sheet on the film with PET-MAD and D3, 16 runs (156 atoms): 253 to 636 s each on 4 vCPUs (AMD EPYC, Intel Xeon).", "r²SCAN+rVV10 relaxation of the stack in our DFT code, 16 runs (156 atoms): 68 to 209 s each on 16 vCPUs (AMD EPYC, Intel Xeon)."]}